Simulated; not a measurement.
{"title": "H* + H* → H₂(g), at neighbouring atoms of two dimers in one row (Si–H and Si–H) on Si(001)-2×1, with one Sn atom as the first atom's partner in its dimer", "sort": "recombinative desorption", "process": "epitaxy on Si from the vapour, or its doping, pretreatment or contamination", "equation": "H* + H* → H₂(g)", "surface": "Si(001)-2×1, with one Sn atom as the first atom's partner in its dimer: rows of dimers, eight to a cell. It is clean but for the reacting site. The site is neighbouring atoms of two dimers in one row (Si and Si), which each bear H. In the equation, * marks a group on the surface.", "series": [{"series": "recombinative desorption, as a guest atom changes (reaction: H* + H* → H₂(g); crystal: Si; face: (001)-2×1; cover of the other sites: none; at neighbouring atoms of two dimers in one row (Si–H and Si–H))", "what_changes": "a guest atom", "here": "with one Sn atom as the first atom's partner in its dimer"}, {"series": "recombinative desorption, as the reaction changes (crystal: Si; face: (001)-2×1; cover of the other sites: none; site: neighbouring atoms of two dimers in one row; a guest atom: with one Sn atom as the first atom's partner in its dimer)", "what_changes": "the reaction", "here": "H* + H* → H₂(g), at neighbouring atoms of two dimers in one row (Si–H and Si–H)"}, {"series": "recombinative desorption, as the crystal changes (reaction: H* + H* → H₂(g); face: (001)-2×1; cover of the other sites: none; site: neighbouring atoms of two dimers in one row; a guest atom: with one Sn atom as the first atom's partner in its dimer)", "what_changes": "the crystal", "here": "Si, at neighbouring atoms of two dimers in one row (Si–H and Si–H)"}, {"series": "recombinative desorption, as the cover of the other sites changes (reaction: H* + H* → H₂(g); crystal: Si; face: (001)-2×1; a guest atom: with one Sn atom as the first atom's partner in its dimer; at neighbouring atoms of two dimers in one row (Si–H and Si–H))", "what_changes": "the cover of the other sites", "here": "none"}], "method": {"slab": "The slab has 7 atomic layers, and was built at the bulk's r²SCAN+rVV10 lattice constants. Its lowest two layers are held, as is the underside's ending of H. The top's reconstruction and cover were chosen, and weren't tested against others. For this record DFT relaxed all but the 64 held atoms of the slab's 146 (SnSi₁₁₁H₃₄), in a periodic cell of 15.37 by 15.37 Å at 90° (2.36 nm²) that is 25 Å high.", "dft": "Plane-wave PAW DFT in our DFT code, with a cutoff of 510 eV (around which the plane waves fade out), the single k-point (0.25, 0.25), Gaussian smearing of 0.02 eV and a dipole correction. Each gas is one molecule in a box, at the same cutoff. Structures were converged on r²SCAN+rVV10's own forces, to 0.03 eV/Å unless a doubt says otherwise, by our optimiser, in which a learned potential only chooses the next point. Each energy is then a single point with a search for lower electronic states, magnetic ones included. The values in HSE06-D3(BJ), rev-vdW-DF2 and RPBE are such single points on r²SCAN+rVV10's structures, and not those methods' own minima or saddles. RPBE has no dispersion term, so can put a state that dispersion binds, as it does a large adsorbed molecule, far too high.", "search": "Paths were searched with the potential PET-MAD (PET-MAD-S 1.6, learned from r²SCAN without spin), with D3(BJ) added. From 1 choice of reacting atoms it relaxed 97 poses with the bonds half made, tried to climb from 3 of them to saddles, and drove the bonds from 10 other starts, and found 13 paths, repeats included. One of the lowest paths was then tried in DFT. Each saddle has a negative curvature in DFT, and was followed down on both sides. A lower path, or another reaction altogether, may exist.", "zero_point_terms": "They are harmonic, from the vibrations of 9 atoms at and around the reacting bonds, with all the others held. Each is for r²SCAN+rVV10's own states, and needn't suit a method whose value is between others."}, "known_errors": ["This sort of step missed our check against measurements. Against 6 measured barriers to the desorption of H₂ from Si, Ge and diamond, and of HCl and HBr from Ge, with zero-point terms added and the lowest of our mechanisms for each, r²SCAN+rVV10 was off by 0.33 eV on average (15% of their mean size), and too high in 4. On the same structures the error was 0.34 eV (15%) in HSE06-D3(BJ), 0.43 eV (19%) in rev-vdW-DF2, 0.49 eV (21%) in RPBE. Of 8 differences over 0.3 eV between those cases, r²SCAN+rVV10 had the right sign in 8, and was off by 0.63 eV (39%) on average. Most of the references rest on desorption peaks with an assumed prefactor, and are uncertain by about 15%. The largest misses, on diamond, are each for one mechanism. ", "In 94 random steps of this kind, a second search with two to four times the tries found a path more than 0.1 eV lower, or one with no barrier, in 6, where barriers averaged 1.0 eV. Six slower ones hadn't ended, and neither search can find a mechanism that wasn't among its routes.", "On our structures, mostly of non-metals, VASP's single points repeated 133 of r²SCAN+rVV10's barriers to 0.008 eV on average (1% of their mean size), and 159 reaction energies to 0.012 eV (1%). A finer k-mesh moved such values by under 0.01 eV on average (under 1%), and by 0.17 eV at most.", "Energies are electronic ones, extrapolated to no smearing, with no zero-point, thermal or entropy terms and no spin–orbit coupling. They hold for this slab and coverage, and the slab's size wasn't varied for this case."], "reacting_bonds": {"site_and_mechanism": "the two groups join and leave", "bonds_to_form": ["H145–H146"], "bonds_to_break": ["Si11–H145", "Si15–H146"]}, "outcome": "One saddle was found on the path.", "values": [{"quantity": "barrier", "definition": "The energy of the saddle less that of the surface before the step.", "eV": {"r²SCAN+rVV10": 2.07, "HSE06-D3(BJ)": 2.01, "rev-vdW-DF2": 1.87, "RPBE": 1.89}, "agreement": "The slab's 3 methods with dispersion span 0.20 eV, or 10% of r²SCAN+rVV10's value.", "zero_point_term_to_add_eV": {"r²SCAN+rVV10": -0.11}}, {"quantity": "reverse barrier", "definition": "The energy of the saddle less that of the path's end.", "eV": {"r²SCAN+rVV10": 0.26, "HSE06-D3(BJ)": 0.32, "rev-vdW-DF2": 0.32, "RPBE": 0.39}, "agreement": "The slab's 3 methods with dispersion span 0.06 eV, or 23% of r²SCAN+rVV10's value.", "zero_point_term_to_add_eV": {"r²SCAN+rVV10": 0.0}}, {"quantity": "reaction energy", "definition": "The energy of the products apart less that of the surface before the step. It's negative where the step releases energy. The surface after is the lowest of 3 relaxed forms.", "eV": {"r²SCAN+rVV10": 1.89, "HSE06-D3(BJ)": 1.8, "rev-vdW-DF2": 1.63, "RPBE": 1.47}, "agreement": "The slab's 3 methods with dispersion agree on the sign, and span 0.26 eV, or 14% of r²SCAN+rVV10's value. RPBE, without dispersion, has the same sign as r²SCAN+rVV10.", "zero_point_term_to_add_eV": {"r²SCAN+rVV10": -0.16}}, {"quantity": "reaction energy before anything leaves", "definition": "The energy of the path's end less that of the surface before the step.", "eV": {"r²SCAN+rVV10": 1.81, "HSE06-D3(BJ)": 1.68, "rev-vdW-DF2": 1.55, "RPBE": 1.5}, "agreement": "The slab's 3 methods with dispersion agree on the sign, and span 0.26 eV, or 14% of r²SCAN+rVV10's value. RPBE, without dispersion, has the same sign as r²SCAN+rVV10.", "zero_point_term_to_add_eV": {"r²SCAN+rVV10": -0.11}}, {"quantity": "desorption energy of what leaves", "definition": "The energy of the products apart less that of the path's end. It includes the surface's relaxation afterwards, and no barrier to it was searched for.", "eV": {"r²SCAN+rVV10": 0.07, "HSE06-D3(BJ)": 0.12, "rev-vdW-DF2": 0.08, "RPBE": -0.02}, "agreement": "The slab's 3 methods with dispersion agree on the sign, and span 0.05 eV.", "zero_point_term_to_add_eV": {"r²SCAN+rVV10": -0.05}}], "rate_constants": {"about": "log₁₀ of rates in s⁻¹ over one saddle at one site, by harmonic transition-state theory. Each takes its method's energies, and r²SCAN+rVV10's quantum vibrations of the atoms that the zero-point terms cover, with those under 50 cm⁻¹ raised to that. The spread is that of the methods with dispersion. It isn't the whole error, since tunnelling, other paths, anharmonic motion and the other atoms' entropy are left out. None is given where a barrier is too low for the theory, or from a molecule that the method binds by under 3kT. They haven't been checked against measurements, and aren't rates of growth or etching.", "tables": [{"of": "From the surface before the step over the saddle.", "rates": [{"celsius": 400, "log10_per_second": {"r²SCAN+rVV10": -1.6, "HSE06-D3(BJ)": -1.2, "rev-vdW-DF2": -0.1, "RPBE": -0.3}, "spread_in_decades": 1.5}, {"celsius": 600, "log10_per_second": {"r²SCAN+rVV10": 1.8, "HSE06-D3(BJ)": 2.1, "rev-vdW-DF2": 3.0, "RPBE": 2.8}, "spread_in_decades": 1.2}, {"celsius": 800, "log10_per_second": {"r²SCAN+rVV10": 4.0, "HSE06-D3(BJ)": 4.2, "rev-vdW-DF2": 4.9, "RPBE": 4.8}, "spread_in_decades": 0.9}, {"celsius": 1000, "log10_per_second": {"r²SCAN+rVV10": 5.4, "HSE06-D3(BJ)": 5.7, "rev-vdW-DF2": 6.2, "RPBE": 6.2}, "spread_in_decades": 0.8}]}]}, "notes": ["HSE06-D3(BJ)'s values are less sure, since the program warned of the surface before the step, the saddle, the path's end and the surface after the step (dispersion reference change)."], "states": {"about": "All of these are r²SCAN+rVV10's, unless a key names another method. An atom's number is its place in the cell, and a bonded neighbour is any atom within about 1.3 times the sum of the covalent radii, which at a saddle can be a mere contact. Energies count from the surface before the step, with any arriving gas far away. An imaginary wavenumber is from DFT's curvature along a direction that the optimiser's model gave, so its size is a lower limit. Stiff vibrations are the harmonic ones above 1300 cm⁻¹, of the atoms around the reacting bonds alone. Bader's charges are left out where their basins were doubtful, and on a slab with covalent bonds between like atoms, where their signs can mislead. Löwdin's are on another scale, and are too positive by the electrons that their orbitals miss, as their mean shows. A slab's gap and edges are those of the whole thin slab at its k-points, surface states and underside included, so they aren't the material's own. Those points omit Γ, so they can overstate even the slab's gap, and serve only to compare states. Where a molecule has no bound empty level, its LUMO is a state of its box. The dipole is the whole cell's, and is positive where its positive end is on top.", "in_order": [{"state": "the surface before the step", "is": "a minimum", "energy_eV": 0.0, "lengths_Å": {"H145–H146": 3.93, "Si11–H145": 1.5, "Si15–H146": 1.49}, "stiff_vibrations_per_cm": [2144, 2172], "bonded_neighbours_Å": {"Si11": "H145 1.50, Si27 2.35, Si23 2.35, Sn12 2.72", "Si15": "H146 1.49, Si31 2.35, Si27 2.36, Si16 2.38", "H145": "Si11 1.50", "H146": "Si15 1.49"}, "loewdin_charges_e": {"Si11": 0.08, "Si15": 0.17, "H145": -0.04, "H146": -0.03, "mean of all atoms": 0.04}, "gap_eV": {"r²SCAN+rVV10": 0.6, "HSE06-D3(BJ)": 0.96}, "band_edges_from_the_vacuum_eV": {"r²SCAN+rVV10": {"highest_filled": -5.25, "lowest_empty": -4.65}, "HSE06-D3(BJ)": {"highest_filled": -5.4, "lowest_empty": -4.44}}, "dipole_e_Å": -0.22}, {"state": "the path's start", "is": "a minimum", "energy_eV": 0.0, "lengths_Å": {"H145–H146": 3.93, "Si11–H145": 1.5, "Si15–H146": 1.49}}, {"state": "the saddle", "is": "a saddle", "energy_eV": 2.07, "lengths_Å": {"H145–H146": 0.9, "Si11–H145": 1.93, "Si15–H146": 2.02}, "angles_deg": {"Si11–H145–H146": 128, "Si15–H146–H145": 137}, "imaginary_wavenumber_per_cm": 321, "stiff_vibrations_per_cm": [1967], "bonded_neighbours_Å": {"Si11": "Si27 2.32, Si23 2.38, Sn12 2.72", "Si15": "Si27 2.34, Si16 2.37, Si31 2.39", "H145": "H146 0.90", "H146": "H145 0.90"}, "loewdin_charges_e": {"Si11": 0.1, "Si15": -0.04, "H145": -0.01, "H146": 0.04, "mean of all atoms": 0.04}, "gap_eV": {"r²SCAN+rVV10": 0.62, "HSE06-D3(BJ)": 0.99}, "dipole_e_Å": -0.21}, {"state": "the path's end", "is": "a minimum", "energy_eV": 1.81, "lengths_Å": {"H145–H146": 0.75, "Si11–H145": 2.92, "Si15–H146": 3.73}, "stiff_vibrations_per_cm": [4348], "bonded_neighbours_Å": {"Si11": "Si23 2.32, Si27 2.32, Sn12 2.68", "Si15": "Si16 2.34, Si31 2.38, Si27 2.39", "H145": "H146 0.75", "H146": "H145 0.75"}, "loewdin_charges_e": {"Si11": 0.2, "Si15": -0.14, "H145": 0.04, "H146": 0.04, "mean of all atoms": 0.04}, "gap_eV": {"r²SCAN+rVV10": 0.62, "HSE06-D3(BJ)": 0.99}, "dipole_e_Å": -0.23}, {"state": "the surface after the step", "is": "a minimum", "bonded_neighbours_Å": {"Si11": "Si23 2.32, Si27 2.32, Sn12 2.68", "Si15": "Si16 2.34, Si31 2.38, Si27 2.39"}, "loewdin_charges_e": {"Si11": 0.2, "Si15": -0.13, "mean of all atoms": 0.04}, "gap_eV": {"r²SCAN+rVV10": 0.61, "HSE06-D3(BJ)": 0.98}, "band_edges_from_the_vacuum_eV": {"r²SCAN+rVV10": {"highest_filled": -5.31, "lowest_empty": -4.7}, "HSE06-D3(BJ)": {"highest_filled": -5.47, "lowest_empty": -4.48}}, "dipole_e_Å": -0.27}, {"state": "the leaving gas", "is": "a molecule of H₂", "lengths_Å": {"H145–H146": 0.74}, "stiff_vibrations_per_cm": [4429], "bonded_neighbours_Å": {"H145": "H146 0.74", "H146": "H145 0.74"}, "loewdin_charges_e": {"H145": 0.04, "H146": 0.04, "mean of all atoms": 0.04}, "homo_lumo_gap_eV": {"r²SCAN+rVV10": 10.91, "HSE06-D3(BJ)": 11.49}}]}, "structures": {"about": "Positions in Å of the reacting groups and the atoms that hold them, with the vacuum along +z. The slab is periodic in its plane, so two bonded atoms may be printed a cell apart. The minima and saddles are r²SCAN+rVV10's.", "the path's start": "Si11 8.26 7.67 15.08; Sn12 10.92 7.72 15.67; Si15 8.39 11.52 14.94; Si16 10.72 11.58 14.48; Si23 7.79 5.74 13.82; Si27 7.76 9.56 13.79; Si31 7.75 13.44 13.75; H145 7.44 7.69 16.33; H146 8.07 11.57 16.39", "the saddle": "Si11 8.40 7.80 14.90; Sn12 11.01 7.74 15.67; Si15 8.33 11.38 15.06; Si16 10.62 11.54 14.48; Si23 7.75 5.75 13.89; Si27 7.79 9.63 13.60; Si31 7.75 13.36 13.85; H145 7.90 8.99 16.34; H146 7.96 9.89 16.37", "the path's end": "Si11 8.54 7.68 14.63; Sn12 11.01 7.69 15.69; Si15 8.32 11.51 15.24; Si16 10.54 11.56 14.50; Si23 7.76 5.66 13.80; Si27 7.77 9.70 13.78; Si31 7.79 13.35 13.81; H145 6.99 7.76 17.10; H146 7.07 8.50 17.05"}, "run_times": ["relaxations with the learned potential PET-MAD and D3(BJ) (146 atoms): 78 s on 8 vCPUs (AMD EPYC).", "r²SCAN+rVV10 relaxation in our DFT code, with the learned potential PET-MAD choosing the steps, 9 runs (144 to 148 atoms): 92 to 1,209 s each on 16 vCPUs (AMD EPYC, Intel Xeon).", "r²SCAN+rVV10 single point in our DFT code, with a search for lower electronic states, 11 runs (144 to 146 atoms): 157 to 589 s each on 16 vCPUs (AMD EPYC, Intel Xeon).", "search for the step's paths with the learned potential PET-MAD and D3(BJ) (146 atoms): 757 s on 16 vCPUs (AMD EPYC).", "r²SCAN+rVV10 search for saddles and their ends in our DFT code, with the learned potential PET-MAD choosing the steps (146 atoms): 1,373 s on 16 vCPUs (AMD EPYC).", "r²SCAN+rVV10 relaxation of a molecule in our DFT code, with the learned potential PET-MAD choosing the steps (2 atoms): 21 s on 8 vCPUs (AMD EPYC).", "r²SCAN+rVV10 single point of a molecule in our DFT code, with a search for lower electronic states (2 atoms): 26 s on 8 vCPUs (AMD EPYC).", "rev-vdW-DF2 single point of a molecule in our DFT code, with a search for lower electronic states (2 atoms): 19 s on 8 vCPUs (AMD EPYC).", "RPBE single point of a molecule in our DFT code, with a search for lower electronic states (2 atoms): 7 s on 8 vCPUs (Intel Xeon).", "HSE06-D3(BJ) single point of a molecule in our DFT code, with a search for lower electronic states (2 atoms): 12 s on 8 vCPUs (Intel Xeon).", "rev-vdW-DF2 single point in our DFT code, with a search for lower electronic states (146 atoms): 109 s on 16 vCPUs (Intel Xeon).", "RPBE single point in our DFT code, with a search for lower electronic states (146 atoms): 120 s on 16 vCPUs (AMD EPYC).", "HSE06-D3(BJ) single point in our DFT code, with a search for lower electronic states (146 atoms): 19 s on one H200.", "rev-vdW-DF2 single points on 3 structures in our DFT code, with a search for lower electronic states (146 atoms): 334 s on 16 vCPUs (Intel Xeon).", "RPBE single points on 3 structures in our DFT code, with a search for lower electronic states (146 atoms): 234 s on 16 vCPUs (AMD EPYC).", "HSE06-D3(BJ) single points on 3 structures in our DFT code, with a search for lower electronic states (146 atoms): 60 s on one H200.", "r²SCAN+rVV10 force constants by finite differences in our DFT code, 4 runs (144 to 146 atoms): 654 to 783 s each on 16 vCPUs (AMD EPYC).", "r²SCAN+rVV10 force constants by finite differences in our DFT code (2 atoms): 45 s on 8 vCPUs (AMD EPYC)."]}